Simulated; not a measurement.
{"formula": "SrY12Ni6", "space_group": "Im-3", "property": "relaxed structure and formation energy", "method": {"name": "r²SCAN", "program": "dft", "known_error": "On alloys and other crystals with few anions or none in our tests, it missed measured formation enthalpies by 0.05 eV per atom and volumes by 1.5% on average. Its competing phases and elements may have used any of our builds. Put on one zero, their energies agreed within 0.13 meV per atom in nine of ten, but about one magnetic run in fifty ended in another state."}, "notes": ["A learned potential took the relaxation's first steps, and DFT finished it. No distortion of lower symmetry was looked for, except any that an order of spins or orbitals brings, so the crystal may be unstable against one.", "The hull is built from a list of measured and predicted phases of these elements, in the same method. Most of those were relaxed by a learned potential and then loosely by DFT, which in a few left the potential's cell as it was.", "In our tests the cohesive energies of 22 transition metals missed by 0.4 eV per atom on average, and a compound carries its elements' errors in proportion.", "The states at the Fermi level are averaged over about 0.1 eV.", "Our list of phases has no other structure of this formula, so none was compared."], "structure": {"cell": {"a": 9.988}, "sites": [["Y", "24g", 0, 0.1874, 0.3182], ["Sr", "2a", 0, 0, 0], ["Ni", "12e", 0.1207, 0, 0.5]], "relaxed_in": "r²SCAN", "before_relaxation": {"source": "a guess, made by putting other elements into a known structure and scaling its cell", "space_group": "Im-3", "cell": {"a": 9.983}, "sites": [["Y", "24g", 0, 0.1874, 0.3046], ["Sr", "2a", 0, 0, 0], ["Ni", "12e", 0.1216, 0, 0.5]]}}, "values": {"formation_energy_eV_per_atom": -0.172, "energy_above_hull_meV_per_atom": 76, "cohesive_energy_eV_per_atom": 4.34, "band_gap_eV": 0.0, "states_at_fermi_level_per_eV_per_atom": 0.48, "unenhanced_sommerfeld_coefficient_mJ_per_K2_per_mol_of_atoms": 1.13, "density_g_per_cm3": 5.02, "volume_Å3_per_atom": 26.22, "magnetic_order": "none", "dimensions_of_bonding": 3, "is_polar": false, "nearest_neighbours_Å": {"Ni–Ni": 2.41, "Y–Ni": 2.64, "Sr–Y": 3.69}, "neighbours": {"Y": "3 Ni (1 at 2.64 and 2 at 2.87 Å), 5 Y (4 at 3.61 and 1 at 3.63 Å) and 1 Sr at 3.69 Å", "Sr": "12 Y at 3.69 Å [icosahedron]", "Ni": "1 Ni at 2.41 Å and 6 Y (2 at 2.64 and 4 at 2.87 Å)"}, "lowest_mixture_of_other_formulas": [{"formula": "Y3Ni", "space_group": "Pnma", "share_of_atoms": 0.632, "formation_energy_eV_per_atom": -0.206, "structure_is_from": "the Materials Project"}, {"formula": "YNi", "space_group": "Pnma", "share_of_atoms": 0.316, "formation_energy_eV_per_atom": -0.374, "structure_is_from": "the Materials Project"}, {"formula": "Sr", "share_of_atoms": 0.053}], "energy_above_that_mixture_meV_per_atom": 76}, "notes_on_the_results": {"notes": ["The formation energy is relative to fcc Sr (ferromagnetic in r²SCAN, unlike the real metal; the moments lower that metal by about 8 meV per Sr atom), hcp Y (ferromagnetic in r²SCAN, unlike the real metal; the moments lower that metal by about 40 meV per Y atom) and ferromagnetic fcc Ni.", "No lower state came from starting with parallel spins."]}, "run_times": {"relaxation_and_ground_state": ["The learned potential PET-OMat, first guess at the structure, which DFT may not use (19 atoms): 12 s on 4 vCPUs (AMD EPYC).", "r²SCAN single point, 4 runs (19 atoms): from 21 s (4×4×4 k-mesh, light settings) to 67 s (4×4×4 k-mesh, spin-polarised, light settings) on 4 vCPUs (Intel Xeon), summing to 3.3 min.", "r²SCAN single point (19 atoms, 6×6×6 k-mesh): 7 s on 16 vCPUs (AMD EPYC).", "r²SCAN relaxation (19 atoms, 5×5×5 k-mesh, 5 steps): 10 s on 16 vCPUs (AMD EPYC).", "r²SCAN single point with band energies (19 atoms, 5×5×5 k-mesh, bands at 35 k-points): 16 s on 16 vCPUs (AMD EPYC).", "Together these used 23 vCPU-minutes."]}}